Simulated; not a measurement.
{"formula": "Ti0.25Hf0.75CuSn", "space_group": "P6_3mc", "property": "random alloy", "of": {"alloy": "Ti1-xHfxCuSn", "x": 0.75}, "method": {"name": "r²SCAN on a special quasirandom cell of 60 atoms, at 0 K and without the entropy of mixing", "program": "The DFT code, and icet 4.0 for the arrangement", "known_error": "We have no test on such alloys, and in our tests on eight alloys of two metals, the mixing energy missed the measured or fitted one by 17 meV per atom on average, and by 48 in Cu–Au."}, "notes": ["The cell's spins were started in the antiferromagnetic order that was found for TiCuSn. No other start was tried, so a lower state may exist, and a real alloy's spins may be disordered. The mixing energy is taken from each end member's own lowest state, which for HfCuSn has no moments.", "In our tests on metals, r²SCAN made strong magnets' moments 14% too large on average, and gave moments to many that have no magnetic order, which can also shift a mixing energy.", "The distances are means over each shared site's 14 nearest atoms.", "r²SCAN puts grey tin, the reference for Sn, about 0.1 eV per atom too far below white tin, the metal (against the real difference in Mehl et al., arXiv:2010.07168). So a metal's formation energy can be about 0.1 eV too high for each Sn atom, as our fit to measured intermetallics also finds, with a wide scatter. That changes its energy above the hull only where elemental Sn is a competing phase."], "values": {"mixing_energy_meV_per_atom": 2.3, "interaction_parameter_eV_per_shared_site": 0.037, "formation_energy_eV_per_atom": -0.276, "net_spin_moment_μB_per_atom": 0.0, "mean_sizes_of_spin_moments_in_atomic_spheres_μB": {"Ti": 0.21}, "density_g_per_cm3": 10.08, "volume_Å3_per_atom": 18.02, "volume_above_vegards_law_percent": 0.4, "mean_nearest_neighbour_distances_Å": {"Ti–Ti": 3.15, "Ti–Hf": 3.17, "Ti–Cu": 3.04, "Ti–Sn": 2.98, "Hf–Hf": 3.2, "Hf–Cu": 3.03, "Hf–Sn": 3.02}}, "structure": {"cell": {"a": 4.424, "c": 6.378}, "sites": [[{"Ti": 0.25, "Hf": 0.75}, "2a", 0, 0, 0], ["Cu", "2b", "1/3", "2/3", 0.1842], ["Sn", "2b", "1/3", "2/3", 0.7562]], "relaxed_in": "r²SCAN", "starting_structure": "one between the relaxed TiCuSn and HfCuSn, both begun in the structure of TiCuSn, which is a calculated one from the Materials Project"}, "ground_state": {"method": "r²SCAN", "program": "dft", "energy_above_hull_meV_per_atom": 5}, "notes_on_the_results": {"notes": ["The mixing energy takes the end members on the cell's own k-points, and would be 2.4 meV per atom with them on their usual meshes. In our tests on small cells of metals, the k-points left errors of up to 4 meV per atom in the mixing energy.", "The structure is the supercell's average, in TiCuSn's symmetry, and the atoms lie up to 0.08 Å from its sites. A learned potential took the relaxation's first steps, and DFT finished it.", "The formation energy is relative to hcp Hf, ω-Ti (lower in r²SCAN than its usual form), fcc Cu and grey Sn."]}, "run_times": {"this_property": ["r²SCAN single point, 12 runs: from 7 s (6 atoms, 384 k-points, light settings) to 34 s (12 atoms, 192 k-points, spin-polarised, light settings) on 4 vCPUs (AMD EPYC), summing to 3.1 min.", "r²SCAN single point, 2 runs (12 atoms, spin-polarised): 18 s (192 k-points, light settings) and 51 s (576 k-points) on 16 vCPUs (AMD EPYC).", "r²SCAN relaxation, 2 runs (6 atoms, 486 k-points): 9 s (2 steps) and 15 s (5 steps) on 4 vCPUs.", "r²SCAN single point with band energies (12 atoms, 576 k-points, bands at 212 k-points, spin-polarised): 50 s on 16 vCPUs (AMD EPYC).", "r²SCAN single point with density of states (12 atoms, 108 k-points, 864-point k-mesh for the density of states, spin-polarised): 31 s on 16 vCPUs (AMD EPYC).", "r²SCAN+SOC single point with density of states (12 atoms, 108 k-points, 864-point k-mesh for the density of states): 3.6 min on 16 vCPUs (AMD EPYC).", "The learned potential PET-MAD, first guess at the structure, which DFT may not use (6 atoms): 20 s on 4 vCPUs (AMD EPYC).", "r²SCAN single point, 5 runs (6 atoms): from 8 s (384 k-points, light settings) to 16 s (968 k-points) on 4 vCPUs (AMD EPYC), summing to 60 s.", "r²SCAN single point, 3 runs: from 25 s (6 atoms, 1,000 k-points) to 20 min (60 atoms, 100 k-points, spin-polarised) on 16 vCPUs (AMD EPYC), summing to 21 min.", "r²SCAN relaxation (6 atoms, 486 k-points, 5 steps): 20 s on 4 vCPUs (AMD EPYC).", "r²SCAN relaxation (60 atoms, 48 k-points, spin-polarised, 4 steps): 16 min on 16 vCPUs (AMD EPYC).", "r²SCAN single point with band energies (6 atoms, 486 k-points, bands at 174 k-points): 28 s on 4 vCPUs (AMD EPYC).", "The learned potential PET-OMat, relaxations of the shaken end members, with the choice of their supercell (60 atoms): 25 s on 4 vCPUs (Intel Xeon).", "icet and the learned potential PET-OMat, search for a special quasirandom structure, and its relaxation to start DFT from (60 atoms): 31 s on 4 vCPUs (Intel Xeon).", "Together these used 12 vCPU-hours.", "Of these, the runs added for a random alloy's supercell (methods run: r²SCAN, a learned potential) used 11 vCPU-hours.", "A calculation may also rest on runs that weren't added for it.", "Its runs, timed or not, include those on its pure end members."]}}